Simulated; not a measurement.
{"formula": "Mg4(CN2)N2", "space_group": "Pnma", "property": "Bader charges", "method": {"name": "r²SCAN, with Bader's analysis of the density", "program": "our DFT code", "known_error": "In our tests on over 100 crystals, our DFT code's and VASP's mean charges of an element differed by 0.01 e in the median, and by about 0.3 e at most, in perchlorates, where our DFT code's match a calculation with all the electrons."}, "notes": ["Sites are numbered by element in the order of the structure's list, and are given only where an element's atoms differ by 0.05 e or more.", "A Bader charge is not an oxidation state: in a salt it's usually smaller, and in an alloy it also counts how the atoms share the space.", "Our own script averages the atoms' charges, and gives any maximum of the density on a bond between two like atoms of a non-metal or metalloid to those atoms.", "The remaining notes are on the crystal's structure and ground state.", "The gap in r²SCAN is typically 20 to 30% too narrow, by our tests."], "structure": {"cell": {"a": 10.144, "b": 3.172, "c": 12.455}, "sites": [["Mg", "4c", 0.1062, 0.25, 0.0495], ["Mg", "4c", 0.1451, 0.25, 0.6376], ["Mg", "4c", 0.3641, 0.25, 0.3405], ["Mg", "4c", 0.3834, 0.25, 0.7377], ["C", "4c", 0.1186, 0.25, 0.4255], ["N", "4c", 0.0181, 0.25, 0.3697], ["N", "4c", 0.0193, 0.25, 0.8871], ["N", "4c", 0.2216, 0.25, 0.4768], ["N", "4c", 0.2438, 0.25, 0.2022]], "relaxed_in": "r²SCAN", "starting_structure": "a calculated one from the Alexandria database"}, "values": {"mean_charges_e": {"Mg": 1.7, "C": 1.69, "N": -2.12}, "charges_of_unlike_sites_e": {"N1": -1.79, "N2": -2.47, "N3": -1.78, "N4": -2.44}, "mean_basin_volumes_Å3": {"Mg": 5.2, "C": 6.0, "N": 18.4}}, "ground_state": {"method": "r²SCAN", "program": "our DFT code", "energy_above_hull_meV_per_atom": 77, "magnetic_order": "none"}, "run_times": {"this_property": ["Our DFT code, r²SCAN single point with Bader charges (36 atoms, 108 k-points): 14 s on 16 vCPUs (AMD EPYC)."]}}